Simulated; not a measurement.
{"formula": "CaZrIr2", "space_group": "P4/mmm", "property": "Bader charges", "method": {"name": "r²SCAN, with Bader's analysis of the density", "program": "our DFT code", "known_error": "In our tests on over 100 crystals, our DFT code's and VASP's mean charges of an element differed by 0.01 e in the median, and by about 0.3 e at most, in perchlorates, where our DFT code's match a calculation with all the electrons."}, "notes": ["A Bader charge is not an oxidation state: in a salt it's usually smaller, and in an alloy it also counts how the atoms share the space.", "Our own script averages the atoms' charges, and gives any maximum of the density on a bond between two like atoms of a non-metal or metalloid to those atoms.", "Electrons between the atoms, as in an electride, count as an atom's unless the density has a maximum there.", "The values leave out spin–orbit coupling."], "values": {"mean_charges_e": {"Ca": 1.32, "Zr": 1.79, "Ir": -1.55}, "mean_basin_volumes_Å3": {"Ca": 12.5, "Zr": 11.9, "Ir": 25.5}}, "structure": {"cell": {"a": 3.243, "c": 7.16}, "sites": [["Ca", "1a", 0, 0, 0], ["Zr", "1b", 0, 0, 0.5], ["Ir", "2h", 0.5, 0.5, 0.2823]], "relaxed_in": "r²SCAN", "starting_structure": "a calculated one from the Alexandria database"}, "ground_state": {"method": "r²SCAN", "program": "our DFT code", "energy_above_hull_meV_per_atom": 11, "magnetic_order": "none"}, "run_times": {"this_property": ["Our DFT code, r²SCAN single point with Bader charges (4 atoms, 2,700 k-points): 15 s on 4 vCPUs (AMD EPYC)."]}}